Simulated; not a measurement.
{"formula": "Na2Cr2PuS6", "space_group": "C2/m", "property": "magnetic ground state among collinear orders", "method": {"name": "r²SCAN", "program": "dft", "known_error": "On compounds of Ce, Yb and the actinides in our tests, it told rightly whether a magnet has a net moment or is an antiferromagnet in 29 of 41, and gave moments to 30 of 43 that have no magnetic order."}, "notes": ["The moments are spins alone, and a site's is that within a sphere whose radius is about 0.4 of its atom's shortest bond.", "A label such as S1 counts that element's sites, in the structure's order.", "The values with spin–orbit coupling rest on a further run, with no atom moved and the spins started along c. All the others leave it out. A small change in an actinide's spin doesn't show that the coupling matters little.", "A partly filled 5f shell has several states in r²SCAN, and a calculation can end in one that is up to 0.1 eV per atom above the lowest, with another gap and another ranking of the magnetic orders.", "The moments on plutonium are the spins alone, without the orbital moment, which opposes the spin and is usually as large or larger. The real moments on plutonium, and their order, may be quite different, or they may vanish. With five 5f electrons plutonium's real moment is about 1 μB at most, and with six it is zero, so a larger spin here doesn't mean a larger real moment.", "r²SCAN puts the filled 5f levels of plutonium too high and the empty ones too low, so the real gap may be much wider than r²SCAN's."], "caution": "Some of these results are doubtful; see the notes after them.", "values": {"magnetic_order": "ferromagnetic", "kind_of_order_is_decided_in_this_method": false, "net_moment_μB_per_formula_unit": 10.0, "magnetisation_T": 0.51, "site_moments_μB": {"Cr": 2.77, "Pu": 4.18, "S1": -0.11, "S2": -0.11}, "with_spin_orbit": {"sizes_of_spin_moments_μB": {"Cr": 2.77, "Pu": 3.95}, "net_spin_moment_μB_per_formula_unit": 9.84}, "without_it_on_the_same_k_points": {"sizes_of_spin_moments_μB": {"Cr": 2.77, "Pu": 4.18}, "net_spin_moment_μB_per_formula_unit": 10.0}, "list_of_orders": [{"order": "spins opposed in half of the Cr–Pu pairs at 3.61 Å, half of the Cr–Cr pairs at 3.61 Å and none at 7.04 Å", "energy_meV_per_magnetic_atom": -41}, {"order": "spins opposed in half of the Cr–Pu pairs at 3.61 Å, half of the Cr–Cr pairs at 3.61 Å and all at 7.04 Å", "energy_meV_per_magnetic_atom": -41}, {"order": "spins opposed in none of the Cr–Pu pairs at 3.61 Å, all of the Cr–Cr pairs at 3.61 Å and all at 7.04 Å", "energy_meV_per_magnetic_atom": -39}, {"order": "spins opposed in all of the Cr–Pu pairs at 3.61 Å, all of the Cr–Cr pairs at 3.61 Å and all at 7.04 Å", "energy_meV_per_magnetic_atom": -22}, {"order": "parallel spins", "energy_meV_per_magnetic_atom": 0}, {"order": "Cr opposed to Pu (spins opposed in all of the Cr–Pu pairs at 3.61 Å, none of the Cr–Cr pairs at 3.61 Å and none at 7.04 Å)", "energy_meV_per_magnetic_atom": 60}]}, "structure": {"cell": {"a": 6.224, "b": 10.97, "c": 7.038, "beta": 106.71}, "sites": [["Na", "4g", 0, 0.1612, 0], ["Cr", "4h", 0, 0.3334, 0.5], ["Pu", "2c", 0, 0, 0.5], ["S", "4i", 0.2955, 0, 0.2908], ["S", "8j", 0.2454, 0.1822, 0.7065]], "relaxed_in": "r²SCAN", "starting_structure": "a calculated one from the Alexandria database"}, "ground_state": {"method": "r²SCAN", "program": "dft", "energy_above_hull_meV_per_atom": 15}, "notes_on_the_results": {"notes": ["By their coarse meshes of k-points, the list's energies can be several meV off.", "The magnetic order is undecided, since the states that were compared may fill their orbitals differently. The values are for the one that ends lowest.", "This is the lowest state found from 14 collinear starts. The list's distances and energies, per Cr or Pu atom, are from rougher runs with fewer k-points, on the structure relaxed from parallel spins. With the two compared states relaxed and with the full k-points, the best other state (spins opposed in half of the Cr–Pu pairs at 3.61 Å, half of Cr–Cr at 3.61 Å and all at 7.04 Å) lies 31 meV per Cr or Pu atom higher. The list leaves out further states, from −39 up.", "The rougher runs and the final ones disagree by far more than their k-points explain, so they probably reached different fillings of the orbitals. So the differences from parallel spins in the list aren't couplings of the spins, and the order is in doubt."]}}